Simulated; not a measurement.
{"formula": "Fe2PaVO8", "space_group": "I-4m2", "property": "electric field gradients and quadrupole couplings", "method": {"name": "r²SCAN+U (U = 2.5 eV on Fe and 1 eV on V)", "program": "dft", "known_error": "In our tests on 74 crystals, none a known magnet or with a U, 83 quadrupole couplings lay typically 10% from the measured ones, but small ones can be far off, and in four salts with nearly degenerate d orbitals Fe's Mössbauer splittings were mostly 1.6 to 3 times too large."}, "notes": ["The gradients are for atoms at rest. Vzz is the tensor's principal value of largest size. A coupling is the size of eQVzz/h, for the isotope's tabulated quadrupole moment Q (Stone, IAEA, INDC(NDS)-0833, 2021). A site's number counts its element's sites in the structure's order.", "Spin–orbit coupling is left out, which can move the gradients at and beside Pa. In our tests it moved some heavy elements' by next to nothing, and Bi's in Bi₂Se₃ by over half.", "The gradients are those of the magnetic state, whose order, uneven filling of the orbitals or slight distortion can give a site a gradient or an asymmetry that the structure's symmetry forbids. Where it makes a site's atoms differ, the largest is given. An NQR line leaves out the hyperfine field of that order, which would split it.", "The remaining notes are on the crystal's structure and ground state.", "Few compounds of Pa have been made, so a missing competing phase is likelier than usual.", "In our tests on oxides, the gap in r²SCAN with a U missed measured ones by 0.5 eV on average, and was about as often too wide as too narrow.", "With spin–orbit coupling a gap in r²SCAN+U is usually too narrow, so it needn't be nearer the real one than the gap without.", "r²SCAN+U can choose the wrong magnetic order, or give one to a crystal that really has none."], "caution": "The crystal's structure or ground state is in some doubt; see the notes after the results.", "structure": {"cell": {"a": 6.535, "c": 6.734}, "sites": [["Fe", "2a", 0, 0, 0], ["Fe", "2c", 0, 0.5, 0.25], ["Pa", "2b", 0, 0, 0.5], ["V", "2d", 0, 0.5, 0.75], ["O", "8i", 0.2213, 0, 0.181], ["O", "8i", 0.314, 0, 0.5463]], "relaxed_in": "r²SCAN+U (U = 2.5 eV on Fe and 1 eV on V)", "starting_structure": "a calculated one from the Alexandria database"}, "values": {"sites": {"Fe1": {"Vzz_1e21_V_per_m2": -1.24, "asymmetry": 0.16}, "Fe2": {"Vzz_1e21_V_per_m2": -12.8, "asymmetry": 0.0}, "Pa": {"Vzz_1e21_V_per_m2": null}, "V": {"Vzz_1e21_V_per_m2": 11.3, "asymmetry": 0.0, "Vzz_axis": "along c", "isotope": "51V", "quadrupole_coupling_size_MHz": 14.3, "highest_NQR_line_MHz": 3.05}, "O1": {"Vzz_1e21_V_per_m2": 7.04, "asymmetry": 0.16, "isotope": "17O", "quadrupole_coupling_size_MHz": 4.36, "highest_NQR_line_MHz": 1.3}, "O2": {"Vzz_1e21_V_per_m2": 4.76, "asymmetry": 0.69, "isotope": "17O", "quadrupole_coupling_size_MHz": 2.95, "highest_NQR_line_MHz": 0.82}}}, "ground_state": {"method": "r²SCAN+U", "program": "dft", "energy_above_hull_meV_per_atom": 305, "magnetic_order": "antiferromagnetic"}, "notes_on_the_results": {"notes": ["In 10²¹ V/m², Vzz comes out as +101 (asymmetry 0.00) at Pa. That isn't given as a value, since the f shell may be partly filled, and this calculation can't be relied on for which of its orbitals are filled.", "By Löwdin's projections, V's d orbitals hold 3.05 electrons, and dxy + dx²−y² − (dxz + dyz)/2 − dz² is +0.13, with z along the axis of Vzz. These counts move charge from anions to cations, so they compare only between sites with like neighbours, and to about 0.03 electron. A positive imbalance makes Vzz more positive, but uneven p orbitals, which aren't counted, often outweigh it.", "The remaining notes are on the crystal's structure and ground state.", "The ground state's band edges weren't searched for again with spin–orbit coupling, so its gap with that may be too wide."]}, "run_times": {"this_property": ["r²SCAN+U single point with electric field gradients (48 atoms, 4×4×4 k-mesh, spin-polarised): 58 s on 16 vCPUs (AMD EPYC).", "r²SCAN+U single point (48 atoms, 4×4×4 k-mesh, spin-polarised): 2.1 min on 16 vCPUs (Intel Xeon).", "Together these used 49 vCPU-minutes."]}}